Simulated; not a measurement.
{"formula": "Ac2NpN2Te2", "space_group": "C2/m", "property": "electric field gradients and quadrupole couplings", "method": {"name": "r²SCAN+rVV10", "program": "dft", "known_error": "In our tests on 74 crystals, none a known magnet or with a U, 83 quadrupole couplings lay typically 10% from the measured ones, but small ones can be far off, and in four salts with nearly degenerate d orbitals Fe's Mössbauer splittings were mostly 1.6 to 3 times too large."}, "notes": ["The gradients are for atoms at rest. Vzz is the tensor's principal value of largest size. A coupling is the size of eQVzz/h, for the isotope's tabulated quadrupole moment Q (Stone, IAEA, INDC(NDS)-0833, 2021).", "Spin–orbit coupling is left out, which can move the gradients at and beside Np and Te. In our tests it moved some heavy elements' by next to nothing, and Bi's in Bi₂Se₃ by over half.", "We haven't compared a gradient at Ac with measurement, so the known error doesn't cover it.", "The gradients are those of the magnetic state, whose order, uneven filling of the orbitals or slight distortion can give a site a gradient or an asymmetry that the structure's symmetry forbids. Where it makes a site's atoms differ, the largest is given. An NQR line leaves out the hyperfine field of that order, which would split it.", "The remaining notes are on the crystal's structure and ground state.", "A partly filled 5f shell has several states in r²SCAN, and a calculation can end in one that is up to 0.1 eV per atom above the lowest, with another gap and another ranking of the magnetic orders.", "The ground state's moments on neptunium are the spins alone, without the orbital moments that spin–orbit coupling brings. The real moments on neptunium, and their order, may be quite different, or they may vanish.", "r²SCAN puts the filled 5f levels of neptunium too high and the empty ones too low, so the real gap may be much wider than r²SCAN's.", "The ground state's two gaps alone don't show whether spin–orbit coupling has inverted the bands.", "With spin–orbit coupling a gap in r²SCAN+rVV10 is usually too narrow, unless the bands are inverted, so it needn't be nearer the real one than the gap without.", "r²SCAN+rVV10 can choose the wrong magnetic order, or give one to a crystal that really has none."], "structure": {"cell": {"a": 12.685, "b": 4.269, "c": 8.024, "beta": 121.89}, "sites": [["Ac", "4i", 0.1949, 0, 0.759], ["Np", "2a", 0, 0, 0], ["N", "4i", 0.1819, 0, 0.0692], ["Te", "4i", 0.4347, 0, 0.667]], "relaxed_in": "r²SCAN+rVV10", "starting_structure": "a calculated one from the Alexandria database"}, "values": {"sites": {"Ac": {"Vzz_1e21_V_per_m2": 21.1, "asymmetry": 0.7}, "Np": {"Vzz_1e21_V_per_m2": null}, "N": {"Vzz_1e21_V_per_m2": -0.82, "asymmetry": 0.18, "Vzz_axis": "towards a neighbouring Np", "isotope": "14N", "quadrupole_coupling_size_MHz": 0.406, "highest_NQR_line_MHz": 0.322}, "Te": {"Vzz_1e21_V_per_m2": -3.71, "asymmetry": 0.62}}}, "ground_state": {"method": "r²SCAN+rVV10", "program": "dft", "energy_above_hull_meV_per_atom": 0, "magnetic_order": "antiferromagnetic"}, "notes_on_the_results": {"notes": ["In 10²¹ V/m², Vzz comes out as −52.9 (asymmetry 0.01) at Np. That isn't given as a value, since the f shell may be partly filled, and this calculation can't be relied on for which of its orbitals are filled.", "By Löwdin's projections, N's p orbital along the axis of Vzz holds 1.29 electrons, and the two across it 1.34 each on average. These counts move charge from anions to cations, so they compare only between sites with like neighbours, and to about 0.03 electron. In our tests an imbalance of under 0.2 electron followed the gradient poorly."]}, "run_times": {"this_property": ["r²SCAN+rVV10 single point with electric field gradients (14 atoms, 288 k-points, spin-polarised): 2.9 min on 16 vCPUs (Intel Xeon).", "r²SCAN+rVV10 single point (14 atoms, 288 k-points, spin-polarised): 3.2 min on 16 vCPUs (Intel Xeon).", "Together these used 97 vCPU-minutes."]}}